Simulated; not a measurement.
{"formula": "Rh6In2C", "space_group": "Fm-3m", "property": "optical response and colour of a metal", "method": {"name": "r²SCAN", "program": "dft", "known_error": "In our tests on 21 metals, its reflectance near 633 nm missed the measured one by 4 percentage points in the median, but by 19 to 28 in copper, TiN and AuAl₂, and in an earlier test by 38 in VN."}, "notes": ["The spectrum is that of independent particles, without local fields or spin–orbit coupling. The free electrons' damping isn't calculated, but taken as 0.1 eV. The transitions between bands are smeared by 0.1 eV, and their lifetimes, which would smooth peaks and dips, are left out.", "A reflectance is a flat surface's at normal incidence, and the colour is that of its mirror reflection in daylight. They and ε are means over polarisations. The film is free-standing and has that mean ε, and the sunlight is AM1.5G. The sphere is far smaller than the wavelength, and a value for a range is a mean over photon energy.", "The lowest plasmon is taken as the first energy at which ε₁ rises through zero with an ε₂ under 2, or under 5 if that zero is sharp. The strongest peak of energy loss can lie far higher. Over 8 eV ε₁ often grazes zero, so the plasmon can be many eV wide, and another zero could have counted. Its energy hasn't been tested against measurement."], "structure": {"cell": {"a": 7.987}, "sites": [["Rh", "24e", 0.2543, 0, 0], ["In", "8c", 0.25, 0.25, 0.25], ["C", "4a", 0, 0, 0]], "relaxed_in": "r²SCAN", "starting_structure": "a guess, made by putting other elements into another crystal's structure, and relaxing or resizing it with learned potentials"}, "values": {"unscreened_plasma_energy_of_free_electrons_eV": 4.44, "lowest_plasmon_eV": 21.7, "interband_onset_eV": null, "reflectance_percent": {"450 nm": 57, "550 nm": 67, "633 nm": 64, "650 nm": 64}, "permittivity_at_633_nm": {"ε1": -7.0, "ε2": 29}, "interband_ε2": {"0.5 eV": 74, "0.75 eV": 54, "1 eV": 32, "1.25 eV": 29, "1.5 eV": 36, "2 eV": 28, "3 eV": 12, "5 eV": 7.8}, "plasmonic_quality_−ε1/ε2_at_633_nm": 0.24, "colour_CIELAB": {"L*": 84, "a*": -2, "b*": 7, "C*": 8}, "sunlight_absorbed_by_an_opaque_piece_percent": 36, "daylight_through_a_10_nm_film_percent": 19, "absorption_of_a_small_sphere_in_water_um2_per_um3": {"400 to 700 nm": 16, "700 to 1350 nm": 4.0}, "mean_interband_ε2_from_800_to_2500_nm": 42}, "ground_state": {"method": "r²SCAN", "program": "dft", "energy_above_hull_meV_per_atom": 0, "magnetic_order": "none"}, "notes_on_the_results": {"notes": ["The mean ε₁ first rises through zero at 1.18 eV, but with an ε₂ of 29 that is too damped to count as a plasmon. The lowest zero that is sharp, or has little loss, is the plasmon at 21.70 eV.", "Up to 8 eV, the mean ε₂ of the transitions between bands has local peaks of 44 at 1.6 eV and 10 at 4.4 eV. It is already over 1 at 0.3 eV, the lowest energy that is looked at, so no onset is given. A clear window, in which it stays under 1 just above the plasmon, is looked for only where the plasmon lies under 5 eV.", "Between 0.5 and 5 eV, a small sphere of it in water absorbs with its most prominent peak at 3.88 eV, where its cross-section for each volume is 50 μm² per μm³ and ε is −0.83 + 7.4i. The sphere's plasmon needs ε₁ near −3.5 and a small ε₂."]}, "run_times": {"this_property": ["r²SCAN single point with independent-particle optics (9 atoms, 8×8×8 k-mesh, 70 empty bands, k·p interpolation between the k-points): 3.3 min on 4 vCPUs (AMD EPYC)."]}}